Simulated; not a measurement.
{"formula": "Cu2BeSnTe4", "space_group": "I-4", "property": "dielectric response", "method": {"name": "r²SCAN perturbation theory for the field, and r²SCAN+rVV10 finite displacements for the vibrations, at 0 K", "program": "dft"}, "notes": ["Our six compounds of Cu had electronic permittivities 15 to 38% too high.", "The indices and the reflectance, at normal incidence, hold well below the gap and above the vibrations, and the polarisability is by Clausius and Mossotti's relation. A single permittivity is a mean over directions, and the single index and the reflectance follow from the mean electronic permittivity. The principal indices are listed lowest first, and the birefringence is their spread.", "Tensors have x along a and y in the plane of a and b, and a Born tensor is that of the atom at its site's listed position, with a row for each direction of the field. An element's sites are numbered in the structure's order.", "The listed frequencies are harmonic, at Γ and transverse, with each degenerate set given once. Stability away from Γ wasn't calculated.", "The static permittivity is for a cell that keeps its shape, so it leaves out any part from a piezoelectric strain.", "The remaining notes are on the crystal's structure and ground state.", "The ground state's two gaps alone don't show whether spin–orbit coupling has inverted the bands.", "r²SCAN+rVV10 puts Cu's and Ag's filled d levels too high, so such a compound's gap is typically 0.6 to 1.1 eV too narrow, and can close.", "With spin–orbit coupling a gap in r²SCAN+rVV10 is usually too narrow, unless the bands are inverted, so it needn't be nearer the real one than the gap without."], "caution": "Some of these results are doubtful; see the notes after them.", "structure": {"cell": {"a": 5.992, "c": 11.874}, "sites": [["Cu", "2a", 0, 0, 0], ["Cu", "2c", 0, 0.5, 0.25], ["Be", "2b", 0, 0, 0.5], ["Sn", "2d", 0, 0.5, 0.75], ["Te", "8g", 0.2251, 0.259, 0.3866]], "relaxed_in": "r²SCAN+rVV10", "starting_structure": "a calculated one, made by putting other elements into a structure from the Materials Project or the Crystallography Open Database and relaxing it with the learned potential PET-OMat"}, "values": {"static_permittivity": 14.7, "electronic_permittivity": 13.2, "ionic_permittivity": 1.53, "refractive_index": 3.63, "principal_refractive_indices": [3.611, 3.64, 3.64], "birefringence": 0.029, "reflectance_below_the_gap": 0.323, "electronic_polarisability_Å3_per_formula_unit": 40.8, "static_permittivity_tensor": [[14.6, 0, 0], [0, 14.6, 0], [0, 0, 15.0]], "electronic_permittivity_tensor": [[13.2, 0, 0], [0, 13.2, 0], [0, 0, 13.0]], "born_charges_e": [{"site": "Cu1", "mean": 0.75, "tensor": [[0.89, 0.3, 0], [-0.3, 0.89, 0], [0, 0, 0.47]]}, {"site": "Cu2", "mean": 0.76, "tensor": [[0.52, -0.04, 0], [0.04, 0.52, 0], [0, 0, 1.24]]}, {"site": "Be", "mean": 1.44, "tensor": [[1.44, 0.53, 0], [-0.53, 1.44, 0], [0, 0, 1.44]]}, {"site": "Sn", "mean": 2.67, "tensor": [[2.52, 0.2, 0], [-0.2, 2.52, 0], [0, 0, 2.95]]}, {"site": "Te", "mean": -1.4, "tensor": [[-1.47, -0.2, 0.46], [0.29, -1.21, 0.22], [0.22, 0.52, -1.52]]}], "infrared_active_frequencies_cm-1": [58, 78, 80, 87, 151, 158, 170, 175, 184, 193, 409, 431], "permittivity_that_each_adds": [0.01, 0.12, 0.15, 0.05, 0.08, 0.01, 0.08, 0.24, 0.33, 0.1, 0.11, 0.24], "other_optical_frequencies_cm-1": [133, 136, 147], "highest_polar_longitudinal_frequency_cm-1": 437}, "ground_state": {"method": "r²SCAN+rVV10", "program": "dft", "energy_above_hull_meV_per_atom": 15, "magnetic_order": "none"}, "notes_on_the_results": {"notes": ["The least direct gap is only 0.48 eV in r²SCAN, whose gaps are usually too narrow, so the electronic permittivity and the figures that follow from it may be too large. In our tests r²SCAN's ε∞ was 7% above measurement in GaAs, but 29% in Cu₂O, whose band edge has d states.", "Of the 1.53 that the ions add to the mean permittivity, 0.33 comes from the vibration at 184 cm⁻¹ (kinetic energy 53% Sn and 46% Te), 0.24 from that at 175 cm⁻¹ (62% Cu and 31% Te) and 0.24 from that at 431 cm⁻¹ (96% Be). The lowest vibration that adds 0.1 or more is at 78 cm⁻¹ (47% Te, 28% Sn and 24% Cu), and adds 0.12. The polar vibrations' mean frequency, weighted by what each adds and taken over inverse squares, is 139 cm⁻¹. That leaves out those under 78 cm⁻¹, which together add only 0.01.", "The lowest optical vibration's kinetic energy is 57% Te, 29% Cu and 14% Sn, and the highest one's 96% Be.", "Spin–orbit coupling more than halves the gap in r²SCAN+rVV10, so these values, which leave it out, may be far off.", "With so narrow a gap the electronic permittivity can be far off."], "on_the_method": {"known_error": "In our tests against measurements, in r²SCAN, electronic permittivities over 5, in transition metals' compounds, were typically 16% too high (12 crystals), and static ones under 20 in those compounds were 13% off (10, mostly measured at room temperature)."}}, "run_times": {"this_property": ["r²SCAN+rVV10 finite-difference Γ-point phonons with their ground state (8 atoms, 200 k-points): 2.2 min on 16 vCPUs (Intel Xeon).", "r²SCAN DFPT permittivity and Born charges with their ground state (8 atoms, 200 k-points, further k-points of its own for the field's response): 9.4 min on 4 vCPUs (Intel Xeon Platinum 8488C).", "Together these used 73 vCPU-minutes."]}}